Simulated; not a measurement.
{"step": "a step that breaks N1–H286 and O254–H287 and forms N1–H287 and O254–H286, which the search gave in place of N–H + H on an anion → bare N + H₂, in a cell of charge +1", "site": "a dangling bond on N, backed by three Ga", "place": "1.0 Å into the Al₀.₂₅Ga₀.₇₅N from interface 2, the N face, (000-1), of Al₀.₂₅Ga₀.₇₅N under Al₂O₃", "stack": "Al₂O₃ on Al₀.₂₅Ga₀.₇₅N(0001)", "model": "The clean cell has 285 atoms and is 11.5 × 11.5 Å in the plane. It repeats 13 Å of Al₀.₂₅Ga₀.₇₅N and 11 Å of amorphous Al₂O₃, with no vacuum. The cell is a periodic stack of 13 Å of Al₀.₂₅Ga₀.₇₅N(0001), at GaN's r²SCAN lattice in the plane, and 11 Å of amorphous Al₂O₃, of about 3.2 g/cm³. The alloy's Al atoms lie at random, while its band edges are those of an ordered crystal. The channel's two faces have 12 N–Al, 10 Ga–O, 4 Al–O, 3 N–H and 1 Ga–H bonds. The film has just enough oxygen to close every shell. The learned potentials NEP89 and PET-MAD melted the film and cooled it over about 110 ps, with restraints that kept the faces' chosen bonds, the layers and a small dipole, and hindered its crystallising. It was chosen from several such quenches for a clean gap and a weak field in the channel, in r²SCAN, as Al₂O₃ on GaN(0001), whose elements were then changed. r²SCAN made and undid 24 defects in it, to let it settle, and relaxed its atoms and its period. A real interface has many local structures, and this is only one model. The disorder of so small a cell leaves a built-in field of about 0.6 V/nm in the film, in HSE06, which shifts its levels with depth. The Al₂O₃ has partly ordered, following the crystal, with its O in five planes, so it is no true glass, though its band edges are taken as the glass's.", "method": "Plane-wave PAW DFT in our DFT code, with waves that fade out about a cutoff of 510 eV and end at 561, the one k-point (¼, ¼, ¼) and 0.01 eV of Gaussian smearing. A model of springs sketched routes for this step, with its possible partners and the sides from which they meet. PET-MAD and another learned potential followed those, and proposed 4 routes. The meta-GGA r²SCAN took a single point at each one's top, and relaxed the ends of each, with all atoms free in a fixed lattice. It ran a climbing-image nudged elastic band of five inner images on 1 of them. The screened hybrid HSE06 then relaxed that route's ends and band again. The values in the double range-separated hybrid HISS are single points on HSE06's structures. A charge's periodic images are removed by this study's own solution of Komsa and Pasquarello's model for layered dielectrics. A band edge is the bulk's in the same functional, lined up by the potential in its layer. Every functional's start, top and end were solved with a search for lower electronic states. This is one step at one site of one model, and another mechanism can be lower. The energies have no vibrations, tunnelling or temperature.", "known_errors": "Against 10 measured activation energies of H₂'s reaction with dangling bonds and of the H's loss, with zero-point terms, HSE06 was 0.35 eV off on average (16% of their size). That missed our marks, but beat predicting no change between like cases. The others' mean misses were: HISS 0.36 eV (17%), r²SCAN 0.39 eV (18%). At the Si and Ge of a channel, its barriers counted from H₂ in the gas were on average 0.33 eV too low (21%), and its energies to free an H atom 0.48 eV too high (18%). Some of the measured barriers count from H₂ dissolved in the oxide, which could move that first error by 0.1 eV (6%) either way. Those are all in Si, SiGe, SiC or SiO₂, and no other material's, passivant's or step's energy was checked. This stack's HSE06 barrier for holes from Al₀.₂₅Ga₀.₇₅N into amorphous Al₂O₃, at its (0001) face, is 0.77 eV (77%) under the median of 2 laboratories' measurements. This stack's HSE06 barrier for electrons from Al₀.₂₅Ga₀.₇₅N into amorphous Al₂O₃, at its (0001) face, is 0.64 eV (30%) under one laboratory's measurement. In 162 cases drawn at random, a wider search from another seed found a top over 0.1 eV lower in r²SCAN for 11, by up to 1.05 eV (65% of its barrier). In 124 cases, VASP's r²SCAN barrier on the same structures differed by 0.01 eV on average (0.9%). A site alone was relaxed once from the clean stack's structure, with no search for lower forms. ", "notes": ["The path was begun for the named step, so a more direct one between these ends can be much lower.", "In HSE06 and r²SCAN the step between the relaxed ends differs from its name, as O254–H286 also forms and H286–H287 is parted at both ends.", "In HSE06 and r²SCAN the top still has the end's bonds unstretched. They change between other images, where a top of their own wasn't climbed, and could be higher.", "In HSE06 the path passes a well of at least 0.28 eV, so it is more than one step, and only one of its tops was climbed."], "conventions": "The reaction energy is the end's less the start's. Each is this route's own local minimum, with the reactants or the products side by side, and their lowest form can lie well under it. Atoms keep their numbers in the clean stack, but for added ones and the site's own H, which follow those, and z runs across the layers. Each near atom is given in one periodic image, so a bond may cross the cell's edge. An IAO charge is an atom's charge in our DFT code's intrinsic atomic orbitals. This thin cell's gap is wider than the bulk's, so it can hold a carrier on atoms that it would leave in a thick layer.", "bonds_in_HSE06": {"broken": ["N1–H286", "O254–H287"], "formed": ["N1–H287", "O254–H286"]}, "barrier_eV": {"HSE06": 2.23, "HISS": 2.35, "r²SCAN": 2.18}, "reverse_barrier_eV": {"HSE06": 2.23, "HISS": 2.35, "r²SCAN": 2.18}, "reaction_energy_eV": {"HSE06": 0.0, "HISS": 0.0, "r²SCAN": 0.0}, "eV over the neutral dangling bond alone, H₂ in the gas and a hole at the valence edge of Al₀.₂₅Ga₀.₇₅N": {"start": {"HSE06": -4.17, "HISS": -4.71, "r²SCAN": -3.36}, "top": {"HSE06": -1.94, "HISS": -2.35, "r²SCAN": -1.19}, "end": {"HSE06": -4.17, "HISS": -4.71, "r²SCAN": -3.37}}, "agreement_of_the_functionals": {"spread_of_the_barrier": "0.17 eV, or 8% of HSE06's barrier", "all_give_the_reaction_energy_one_sign": true}, "paths": {"HSE06": {"distance_along_it_angstrom": [0.0, 2.01, 3.42, 5.33, 7.34, 8.57, 10.79], "uncorrected_energy_eV": [0.0, 1.12, 0.84, 1.1, 2.15, 2.24, 0.0], "lengths_angstrom": {"N1–H286": [1.02, 1.02, 1.03, 1.02, 1.2, 1.96, 3.42], "N1–H287": [3.42, 1.3, 1.03, 1.01, 1.03, 1.03, 1.02], "O254–H286": [2.47, 2.77, 3.28, 2.81, 1.46, 0.99, 0.98], "O254–H287": [0.98, 1.26, 2.26, 3.87, 3.25, 2.74, 2.47], "H286–H287": [2.54, 1.65, 1.51, 1.64, 1.92, 2.05, 2.54]}}, "r²SCAN": {"distance_along_it_angstrom": [0.0, 2.2, 3.41, 5.27, 7.3, 8.45, 10.65], "uncorrected_energy_eV": [0.0, 0.76, 0.75, 1.0, 2.08, 2.19, 0.0], "lengths_angstrom": {"N1–H286": [1.02, 1.02, 1.03, 1.02, 1.43, 1.95, 3.39], "N1–H287": [3.4, 1.06, 1.03, 1.01, 1.03, 1.03, 1.02], "O254–H286": [2.47, 3.04, 3.27, 2.77, 1.21, 1.0, 0.99], "O254–H287": [0.99, 1.69, 2.26, 3.82, 3.24, 2.74, 2.46], "H286–H287": [2.52, 1.56, 1.51, 1.64, 2.13, 2.05, 2.51]}}}, "hydrogen's_vibrations_in_r²SCAN": {"moving_atoms_with_all_others_held": ["H286", "H287"], "harmonic_modes_per_cm": {"start": [692, 923, 935, 1132, 3167, 3348], "top": ["569i", 831, 1215, 1435, 2989, 3110], "end": [690, 923, 935, 1130, 3171, 3348]}, "zero_point_energy_to_add_eV": {"barrier": {"H": -0.038, "D": -0.027}, "reverse_barrier": {"H": -0.038, "D": -0.027}, "reaction_energy": {"H": 0.0, "D": 0.0}}}, "rates": {"about": "Estimates as (kT/h) exp(−barrier/kT), with any zero-point term above, and with no entropy or tunnelling. They are for atoms that already lie as at that end, so the supply of a reactant isn't in them. A barrier under 0.15 eV has none, nor has a path with no top between its ends, or an end that is held or that lies over a dip. The isotope ratio is from the harmonic partition functions of the modes above. An error of 0.1 eV is a factor of 18 at 125 °C, and of 6 at 400 °C.", "forward at 125 °C": {"log10_per_second": {"HSE06": -14.8, "HISS": -16.3, "r²SCAN": -14.2}, "spread_in_decades": 2.1, "rate_over_that_with_D_for_every_moving_H": 1.6}, "forward at 400 °C": {"log10_per_second": {"HSE06": -3.3, "HISS": -4.2, "r²SCAN": -2.9}, "spread_in_decades": 1.3, "rate_over_that_with_D_for_every_moving_H": 1.5}, "reverse at 125 °C": {"log10_per_second": {"HSE06": -14.8, "HISS": -16.3, "r²SCAN": -14.2}, "spread_in_decades": 2.1, "rate_over_that_with_D_for_every_moving_H": 1.6}, "reverse at 400 °C": {"log10_per_second": {"HSE06": -3.3, "HISS": -4.2, "r²SCAN": -2.9}, "spread_in_decades": 1.3, "rate_over_that_with_D_for_every_moving_H": 1.5}}, "electrons_in_HSE06": {"gap of Al₀.₂₅Ga₀.₇₅N, eV": 3.71, "start": {"iao_charges": {"H286": 0.3, "H287": 0.38, "N1": -0.81, "O254": -0.79}}, "top": {"iao_charges": {"H286": 0.38, "H287": 0.26, "N1": -0.88, "O254": -0.77}}, "end": {"iao_charges": {"H286": 0.38, "H287": 0.3, "N1": -0.81, "O254": -0.79}}}, "ends_in_HSE06": {"start": [{"atom": "H286", "bonds_angstrom": {"N1": 1.017}}, {"atom": "H287", "bonds_angstrom": {"O254": 0.983}}, {"atom": "N1", "bonds_angstrom": {"H286": 1.017, "Ga17": 1.958, "Ga16": 1.964, "Ga28": 1.974}, "bond_angles_degrees": [106.3, 106.4, 106.6, 111.6, 112.6, 112.9]}, {"atom": "O254", "bonds_angstrom": {"H287": 0.983, "Al188": 1.871, "Al220": 1.872}, "bond_angles_degrees": [101.7, 123.7, 127.2]}], "end": [{"atom": "H286", "bonds_angstrom": {"O254": 0.983}}, {"atom": "H287", "bonds_angstrom": {"N1": 1.017}}, {"atom": "N1", "bonds_angstrom": {"H287": 1.017, "Ga17": 1.958, "Ga16": 1.964, "Ga28": 1.974}, "bond_angles_degrees": [106.3, 106.4, 106.6, 111.6, 112.6, 112.9]}, {"atom": "O254", "bonds_angstrom": {"H286": 0.983, "Al188": 1.871, "Al220": 1.872}, "bond_angles_degrees": [101.7, 123.6, 127.2]}]}, "near_atoms_in_HSE06_angstrom": {"start": {"H287": [0.02, -0.56, -3.31], "N1": [-0.78, 0.73, -0.24], "Ga17": [1.04, 1.25, 0.27], "Ga16": [-1.22, -1.08, 0.36], "H286": [-0.8, 0.71, -1.26], "N5": [0.11, -2.37, -0.33], "N2": [2.36, -0.05, -0.43], "O254": [0.63, -0.82, -2.58], "N32": [1.01, 1.23, 2.23], "Ga28": [-2.13, 2.06, 0.31], "Al188": [2.34, -0.09, -2.36], "Al220": [0.09, -2.58, -2.23], "O210": [-2.91, 0.07, -2.7], "O269": [-1.81, -2.78, -2.33], "O190": [-0.26, 3.07, -2.81], "O242": [1.7, -3.34, -2.64], "O249": [3.56, -1.37, -2.83], "O193": [-0.81, -0.97, -4.67], "Al244": [-2.38, -0.06, -4.43], "O277": [-1.65, 1.58, -4.59], "O221": [2.36, -0.01, -4.58], "O282": [-0.21, -3.52, -3.99], "Al248": [0.77, -0.58, -5.45]}, "top, those over 0.1 Å from the start": {"H287": [0.0, 0.0, 0.0], "N1": [-0.7, 0.64, -0.39], "Ga17": [1.16, 1.39, 0.28], "Ga16": [-1.35, -1.19, 0.36], "H286": [0.02, -0.11, -2.05], "O254": [0.62, -0.7, -2.57], "Ga28": [-2.06, 1.99, 0.27], "Al220": [0.04, -2.49, -2.3], "O242": [1.66, -3.23, -2.67], "O193": [-0.91, -1.02, -4.73], "Al248": [0.7, -0.54, -5.29]}, "end, those over 0.1 Å from the start": {"H287": [-0.8, 0.71, -1.26], "H286": [0.02, -0.56, -3.3]}}, "run_times": ["r²SCAN relaxation in our DFT code (285 atoms): 55 s on 16 vCPUs (AMD EPYC).", "r²SCAN single point with a search for lower states in our DFT code, 5 runs (284 to 286 atoms): 111 to 187 s each on 16 vCPUs (AMD EPYC, Intel Xeon).", "sketches of the reaction's routes from a model of springs: 6 s on 2 vCPUs (AMD EPYC).", "searches for saddles and their ends with a learned potential, and not DFT (286 atoms): 41 s on one shared H100.", "r²SCAN single point in our DFT code, 4 runs (286 atoms): 44 to 109 s each on 16 vCPUs (AMD EPYC, Intel Xeon).", "r²SCAN relaxation of a reaction's end in our DFT code, 10 runs (284 to 286 atoms): 75 to 522 s each on 16 vCPUs (AMD EPYC, Intel Xeon).", "search of the reaction's routes with the learned potential PET-MAD (286 atoms): 1,128 s on 16 vCPUs (Intel Xeon).", "r²SCAN elastic band in our DFT code (286 atoms): 1,117 s on 16 vCPUs (AMD EPYC).", "HSE06 relaxation in our DFT code (285 atoms): 322 s on 16 vCPUs (AMD EPYC).", "HSE06 single point with a search for lower states in our DFT code, 5 runs (284 to 286 atoms): 33 to 42 s each on one H200.", "HSE06 relaxation of a reaction's end in our DFT code, 3 runs (284 to 286 atoms): 14 to 28 s each on one H200.", "HSE06 elastic band in our DFT code (286 atoms): 107 s on one H200.", "HISS single point with a search for lower states in our DFT code, 5 runs (284 to 286 atoms): 48 to 59 s each on one H200.", "r²SCAN displacements of hydrogen in our DFT code, 3 runs (286 atoms): 279 to 589 s each on 16 vCPUs (AMD EPYC, Intel Xeon)."]}